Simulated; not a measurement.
{"formula": "C14H10BrNO2", "space_group": "P-1", "property": "relaxed structure and formation energy", "method": {"name": "r²SCAN+rVV10", "program": "dft", "known_error": "On molecular and organic crystals with hydrogen in our tests, none with a Hubbard U, it put 14 formation energies 0.1 eV per atom below their measured enthalpies, and made volumes 5% too small, on average. Its competing phases and elements may have used any of our builds. Put on one zero, their energies agreed within 0.13 meV per atom in nine of ten, but about one magnetic run in fifty ended in another state."}, "notes": ["The hull is built from a list of measured and predicted phases of these elements, in the same method. Most of those were relaxed by a learned potential and then loosely by DFT, which in a few left the potential's cell as it was.", "The formation energy leaves out zero-point energy, which matters with so much hydrogen.", "The cohesive energy is relative to free atoms, and not to free molecules.", "An organic compound can lie far above the hull and still keep, since its bonds change only over high barriers.", "The groups are judged by their atoms' distances, and leave out bonds to metals.", "A label such as C1 counts that element's sites, in the structure's order.", "The formation energy is relative to graphite, H₂ molecules, O₂ molecules, N₂ molecules and solid Br₂.", "Our list of phases has no other structure of this formula, so none was compared.", "In a crystal of molecules, the gap in r²SCAN+rVV10 was typically 35 to 45% narrower than by G₀W₀ in our tests."], "structure": {"cell": {"a": 5.262, "b": 9.932, "c": 11.572, "alpha": 108.88, "beta": 101.97, "gamma": 92.28}, "sites": [["C", "2i", 0.0026, 0.1764, 0.158], ["C", "2i", 0.0523, 0.327, 0.7095], ["C", "2i", 0.0754, 0.4752, 0.7382], ["C", "2i", 0.0602, 0.4442, 0.1777], ["C", "2i", 0.1055, 0.74, 0.2379], ["C", "2i", 0.2156, 0.5159, 0.1261], ["C", "2i", 0.2199, 0.1434, 0.2487], ["C", "2i", 0.2457, 0.6618, 0.1538], ["C", "2i", 0.2536, 0.2845, 0.0469], ["C", "2i", 0.2636, 0.216, 0.3778], ["C", "2i", 0.3612, 0.909, 0.5849], ["C", "2i", 0.3874, 0.044, 0.2042], ["C", "2i", 0.4047, 0.9825, 0.7129], ["C", "2i", 0.4728, 0.1906, 0.4604], ["H", "2i", 0.0561, 0.9143, 0.9292], ["H", "2i", 0.1222, 0.8555, 0.2634], ["H", "2i", 0.1691, 0.8001, 0.8041], ["H", "2i", 0.1587, 0.264, 0.6442], ["H", "2i", 0.1343, 0.2934, 0.4136], ["H", "2i", 0.1989, 0.9288, 0.5199], ["H", "2i", 0.278, 0.0603, 0.7505], ["H", "2i", 0.3714, 0.7122, 0.1126], ["H", "2i", 0.3592, 0.9879, 0.1044], ["H", "2i", 0.491, 0.7509, 0.4397], ["O", "2i", 0.3276, 0.176, 0.9863], ["O", "2i", 0.3319, 0.4178, 0.0462], ["N", "2i", 0.0853, 0.2997, 0.1253], ["Br", "2i", 0.2907, 0.5578, 0.6602]], "relaxed_in": "r²SCAN+rVV10", "before_relaxation": {"source": "a measured one from the Crystallography Open Database", "space_group": "P-1", "cell": {"a": 5.331, "b": 10.086, "c": 11.799, "alpha": 109.05, "beta": 101.81, "gamma": 92.03}, "sites": [["C", "2i", 0.013, 0.1799, 0.1586], ["C", "2i", 0.0453, 0.3291, 0.7121], ["C", "2i", 0.0669, 0.475, 0.7398], ["C", "2i", 0.0688, 0.4457, 0.1778], ["C", "2i", 0.1087, 0.7366, 0.2356], ["C", "2i", 0.2187, 0.5155, 0.1266], ["C", "2i", 0.227, 0.1468, 0.248], ["C", "2i", 0.2467, 0.6586, 0.1526], ["C", "2i", 0.2587, 0.2864, 0.0485], ["C", "2i", 0.2693, 0.2183, 0.3744], ["C", "2i", 0.3658, 0.9078, 0.5887], ["C", "2i", 0.3915, 0.0478, 0.2045], ["C", "2i", 0.4064, 0.9798, 0.7143], ["C", "2i", 0.4734, 0.1912, 0.4554], ["H", "2i", 0.0393, 0.902, 0.9158], ["H", "2i", 0.1202, 0.8342, 0.2563], ["H", "2i", 0.1348, 0.7999, 0.8049], ["H", "2i", 0.136, 0.2747, 0.6576], ["H", "2i", 0.1607, 0.2845, 0.4047], ["H", "2i", 0.2305, 0.9262, 0.5343], ["H", "2i", 0.2983, 0.0465, 0.744], ["H", "2i", 0.3511, 0.7012, 0.1171], ["H", "2i", 0.3658, 0.9998, 0.1203], ["H", "2i", 0.4984, 0.7601, 0.4605], ["O", "2i", 0.3321, 0.1795, 0.9889], ["O", "2i", 0.3345, 0.4175, 0.0469], ["N", "2i", 0.095, 0.302, 0.1264], ["Br", "2i", 0.2797, 0.5555, 0.6631]]}}, "values": {"formation_energy_eV_per_atom": -0.124, "energy_above_hull_meV_per_atom": 257, "cohesive_energy_eV_per_atom": 5.24, "band_gap_eV": 3.78, "gap_is_direct": false, "least_direct_gap_eV": 3.97, "density_g_per_cm3": 1.82, "volume_Å3_per_atom": 9.93, "magnetic_order": "none", "covalent_groups_of_non_metals_per_formula_unit": {"C14H10BrNO2": 1}, "dimensions_of_bonding": 0, "is_polar": false, "nearest_neighbours_Å": {"C–H": 1.08, "C–O": 1.21, "C–C": 1.37, "C–N": 1.37, "C–Br": 1.9}, "neighbours": {"C1": "2 H at 1.09 Å (108° apart), 1 N at 1.47 Å and 1 C at 1.51 Å (N–C–C 112°)", "C2, C5, C8, C10, C11, C12, C13 and C14": "1 H at 1.08 to 1.09 Å and 2 C at 1.37 to 1.40 Å (C–C–C 116 to 121°)", "C3": "2 C at 1.39 Å (119° apart) and 1 Br at 1.90 Å", "C4": "2 C at 1.39 and 1.40 Å and 1 N at 1.39 Å", "C6": "1 O at 1.37 Å and 2 C at 1.37 and 1.40 Å", "C7": "3 C (1 at 1.39, 1 at 1.40 and 1 at 1.51 Å)", "C9": "2 O at 1.21 and 1.37 Å and 1 N at 1.37 Å", "H1, H2, H3, H4, H5, H6, H7, H8, H9 and H10": "1 C at 1.08 to 1.09 Å", "O1": "1 C at 1.21 Å", "O2": "2 C at 1.37 Å (108° apart)", "N": "3 C (1 at 1.37, 1 at 1.39 and 1 at 1.47 Å)", "Br": "1 C at 1.90 Å"}, "lowest_mixture_of_other_formulas": [{"formula": "C", "share_of_atoms": 0.482}, {"formula": "H2O", "space_group": "R-3", "share_of_atoms": 0.214, "formation_energy_eV_per_atom": -1.067, "structure_is_from": "the Materials Project"}, {"formula": "NH4Br", "space_group": "P-43m", "share_of_atoms": 0.214, "formation_energy_eV_per_atom": -0.6, "structure_is_from": "the Materials Project"}, {"formula": "CH4", "space_group": "I-43m", "share_of_atoms": 0.089, "formation_energy_eV_per_atom": -0.258, "structure_is_from": "the Materials Project"}], "energy_above_that_mixture_meV_per_atom": 257}, "measured": ["Measured at 150 K: a = 5.331 Å, b = 10.086 Å, c = 11.799 Å, α = 109.05°, β = 101.81° and γ = 92.03° (Journal of Organic Chemistry, 2013; COD 4028815). The relaxed volume is 4.7% smaller. In the measured cell, the relaxed fractional coordinates put every atom but H within 0.08 Å of its measured place, and every H within 0.23 Å. A measured place of H is often rough, above all where it was found with X-rays, which hardly see H and put it too near the atom that it is bonded to."], "notes_on_the_results": {"notes": ["DFT reaches this structure both by itself and after a learned potential has taken the relaxation's first steps. No distortion of lower symmetry was looked for, except any that an order of spins or orbitals brings, so the crystal may be unstable against one.", "The strongest bonds, judged by their lengths, form separate C₁₄H₁₀O₂NBr groups, and the shortest contact between those is H–H at 2.15 Å. Between atoms other than H it is O–O at 2.94 Å.", "No moments survive from a start with parallel spins.", "The band gap is indirect, from the zone-boundary point k = (0.5, 0, −0.5) to the zone-boundary point k = (0, 0.5, 0). The least direct gap lies at the zone-boundary point k = (0, 0.5, 0). Here k is in the reciprocal axes of the conventional cell."]}, "run_times": {"relaxation_and_ground_state": ["The learned potential PET-MAD, first guess at the structure, which DFT may not use (56 atoms): 42 s on 4 vCPUs (AMD EPYC).", "r²SCAN+rVV10 single point, 2 runs (56 atoms, 16 k-points, spin-polarised): 9 to 20 s each on 16 vCPUs.", "r²SCAN+rVV10 relaxation, 4 runs (56 atoms): from 11 s (16 k-points, 7 steps) to 42 s (16 k-points, 14 steps) on 16 vCPUs, summing to 95 s.", "r²SCAN+rVV10 single point with band energies, 3 runs (56 atoms, 16 k-points): from 6 s (bands at 15 k-points) to 35 s (bands at 44 k-points) on 16 vCPUs, summing to 54 s.", "Together these used 50 vCPU-minutes."]}}